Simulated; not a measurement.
{"formula": "ScNbAs2", "space_group": "R3m", "property": "orbital make-up of the electronic states", "method": {"name": "r²SCAN, with Löwdin's projections of the states", "program": "our DFT code", "known_error": "In our tests on 61 crystals, our DFT code and VASP agreed within 0.05 eV on a centre and 1 point on a share nine times in ten, but another choice of orbitals often changes a share by 10 to 60% of itself, and typically moves a centre by 0.1 eV, or by 0.3 for an early metal's d and 0.7 for a metal's p."}, "notes": ["Our DFT code projects the states on free atoms' orbitals, made orthogonal by Löwdin's method, and our own script averages over energy, so counts and shares are approximate.", "A shell's centre is the mean energy of the middle 80% of its filled states, over all its element's atoms, and its marks are the means around their 10% and 90% points. Its count includes its share of the bonds, so a formally empty shell has one too.", "Energies are from the Fermi level, and states are counted down to −17 eV. A shell may have gaps between its marks, so its centre is a mean and needn't be a level. Weight in a distant band can pull a mark far out, and the centre too.", "Densities of states are of both spins, and are converged to about 5%, except beside narrow peaks and in dips. Those at the Fermi level are averaged over about 0.1 eV, so beside a steep edge they take in its tail.", "The rest of the states lies in shells that aren't named, such as most elements' outer s, or in no orbital, as between the atoms. Most metals' empty p shells aren't projected on, so their neighbours' counts and shares take in part of that weight.", "The d shell of Sc is wide enough to take in part of the neighbours' states, so its weight in the filled states and at the Fermi level can be too high."], "structure": {"cell": {"a": 3.678, "c": 19.472}, "sites": [["Sc", "3a", 0, 0, 0], ["Nb", "3a", 0, 0, 0.1727], ["As", "3a", 0, 0, 0.4233], ["As", "3a", 0, 0, 0.585]], "relaxed_in": "r²SCAN", "starting_structure": "a calculated one from the Alexandria database"}, "values": {"filled_shells": {"Sc 3d": {"electrons_per_atom": 1.9, "centre_eV": -3.19, "lower_mark_eV": null, "upper_mark_eV": -1.2}, "Nb 4d": {"electrons_per_atom": 4.3, "centre_eV": -2.91, "lower_mark_eV": null, "upper_mark_eV": -0.9}, "As 4s": {"electrons_per_atom": 1.5, "centre_eV": -11.78, "lower_mark_eV": -12.7, "upper_mark_eV": -10.1}, "As 4p": {"electrons_per_atom": 3.8, "centre_eV": -3.81, "lower_mark_eV": -5.6, "upper_mark_eV": -2.2}}, "states_at_the_fermi_level_per_eV_per_atom": 0.036, "mean_states_per_eV_per_atom_in_ranges_from_the_fermi_level": {"−1.5 to 0 eV": 0.33, "−0.3 to 0 eV": 0.021, "0 to 0.3 eV": 0.23, "0 to 1.5 eV": 0.81}, "shares_at_the_fermi_level_percent": {"Sc 3d": 50, "Nb 4d": 40, "As 4p": 7, "the rest": 2}, "states_at_the_fermi_level_per_eV_per_atom_of_its_element": {"Sc 3d": 0.073, "Nb 4d": 0.058, "As 4s": 0.0, "As 4p": 0.005}}, "ground_state": {"method": "r²SCAN", "program": "our DFT code", "energy_above_hull_meV_per_atom": 76, "magnetic_order": "none"}, "notes_on_the_results": {"notes": ["Part of Sc 3d lies far down, among the s bands, which pull its lower mark down to −8.2 eV, so that isn't given as a value.", "Part of Nb 4d lies far down, among the s bands, which pull its lower mark down to −7.5 eV, so that isn't given as a value.", "Within 1.5 eV of the Fermi level the density of states, per eV and atom and averaged over about 0.1 eV, is highest (1.24) at +1.30 eV. Within 1.5 eV of the Fermi level it is lowest (0.020) at −0.10 eV."]}, "run_times": {"this_property": ["Our DFT code, r²SCAN single point with density of states (4 atoms, 11×11×11 k-mesh, 21×21×21 k-mesh for the density of states): 20 s on 16 vCPUs (AMD EPYC)."]}}